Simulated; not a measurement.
{"pair": "He–O", "atomic_numbers": [2, 8], "series": ["Short-range repulsion between He and another atom", "Short-range repulsion between O and another atom"], "about": "The energy of two neutral atoms as they're pushed together, over that of the separate atoms in the same method. It sets how an ion scatters and slows in plasma etching, sputtering and implantation. Each value is that of the lowest electronic state found with the nuclei at rest. A real collision can be too fast to stay in that state, and can eject electrons, and in a solid the neighbours change the last few eV.", "method": "All-electron calculations in PySCF, spin-unrestricted, with scalar relativity (spin-free X2C), Gaussian nuclei, density fitting and no spin–orbit coupling. The basis is Dyall's uncontracted all-electron triple-zeta one, to which we added even-tempered diffuse functions, and d and f functions in its gaps. It has no counterpoise correction. Of the functionals, r²SCAN is the main one, and only ωB97M-V has a term for dispersion.", "search": "At each distance r²SCAN searched the spins and the numbers of filled σ, π, δ and φ orbitals, in the like double-zeta basis, with real orbitals and the symmetry C2v. It moved one electron at a time, tried the neighbouring distances' configurations and orbitals, and tried opposite spins on the two atoms. The other methods ranked up to twelve of its configurations within 2 eV of its lowest, in that basis. Its own lowest few and each of theirs were then run in the triple-zeta basis, where each method gives its lowest. They all start from r²SCAN's orbitals, so they can miss a state that it puts higher or lacks, as where Hartree–Fock would part the two spins further, or slide into another of the same symmetry. No solution's stability was tested, so one may be a saddle point, and too high. For each free atom, up to eight within 2 eV were run in every method. A d-block atom was also run from every high-spin filling of its s and d orbitals, and of their hybrids. Under about 100 eV, Hartree–Fock then made a like search of its own for the pair, and gives the lower of its two results. MP2 and CCSD(T) weren't run on that search's states.", "correlated_methods": "CCSD(T) is unrestricted MP2 in the triple-zeta basis, plus the difference between CCSD(T) and MP2 in the double-zeta one, without its highest empty orbitals. For the pair it's the lowest over the configurations that are lowest in r²SCAN, ωB97M-V or MP2. A run with an amplitude over 0.6 has broken down, and isn't counted, for the pair or for an atom. CCSD(T) also needs the same Hartree–Fock determinant in both bases. So under 100 eV it isn't given where a jump in the difference between their MP2 correlation energies suggests otherwise, as at about 0.2% of points. MP2 and CCSD(T) correlate all 10 electrons.", "formulas": "ZBL, Kr–C and Molière aren't calculations of this pair. They're the general screened Coulomb formulas that simulators of sputtering and implantation use, with the last two on Firsov's screening length, as in SDTrimSP's manual (Mutzke et al., report IPP 2019-02).", "numerical_checks": "A sample of 89 pairs was searched again, about twice as widely. Atoms with open d shells are the hardest to search, and there is one such atom in 39 of those pairs, and two in 14. Of the sample's 1845 distances, the second search was over 0.05 eV lower at 5 (at worst by 0.08 eV, for Mg–La at 2.2 Å, or 4% of its energy of 2.11 eV), and the first at 4 (at worst by 0.12 eV, for Br–Zr at 2 Å, or 7.1% of its energy of -1.67 eV). At 24 test geometries of 12 pairs, a much finer grid, exact integrals on the same density, and dropping fewer nearly dependent functions each moved r²SCAN's repulsion by at most 0.004 eV, and at most 0.7%.", "lab_check": "This sort of pair hasn't been checked against measurements, which we have only for pairs of noble gases. Pairs of noble gases missed our check against 26 curves of 14 pairs, which were fitted to the scattering of fast beams between 1954 and 1974, and mostly come from one review (Leonas, Sov. Phys. Usp. 15, 266 (1973)). At the middles of those curves, from 0.4 to 78 eV, r²SCAN's closest approach is off by a mean 5.4% (the mark was 5%, the signed mean is +3.7% and the worst 13%), CCSD(T)'s by 5.4% and the ZBL formula's by 9.7%. In its changes between pairs, of a mean 0.61 Å, r²SCAN is off by 21% (the mark was a third), with the right sign in 219 of the 222 over 0.1 Å.", "free_atoms_in_r²SCAN": {"He": {"spin": 0, "highest_filled_level_eV": -16.54}, "O": {"spin": 2, "highest_filled_level_eV": -7.9}}, "energies_eV": [{"distance_Å": 0.05, "r²SCAN": 3431.4, "LDA": 3432.0, "PBE0": 3431.7, "ωB97M-V": 3431.4, "Hartree–Fock": 3434.1, "MP2": 3431.3, "CCSD(T)": 3431.8, "ZBL": 3366.4, "Kr–C": 3544.5, "Molière": 3380.8}, {"distance_Å": 0.07, "r²SCAN": 2214.5, "LDA": 2214.3, "PBE0": 2214.9, "ωB97M-V": 2214.7, "Hartree–Fock": 2217.4, "MP2": 2214.5, "CCSD(T)": 2215.1, "ZBL": 2156.7, "Kr–C": 2299.6, "Molière": 2187.2}, {"distance_Å": 0.1, "r²SCAN": 1350.5, "LDA": 1349.5, "PBE0": 1351.0, "ωB97M-V": 1351.2, "Hartree–Fock": 1353.7, "MP2": 1350.8, "CCSD(T)": 1351.4, "ZBL": 1298.8, "Kr–C": 1405.2, "Molière": 1337.4}, {"distance_Å": 0.125, "r²SCAN": 969.6, "LDA": 968.3, "PBE0": 970.0, "ωB97M-V": 970.4, "Hartree–Fock": 972.9, "MP2": 970.1, "CCSD(T)": 970.6, "ZBL": 925.0, "Kr–C": 1010.9, "Molière": 963.9}, {"distance_Å": 0.15, "r²SCAN": 725.7, "LDA": 724.2, "PBE0": 726.1, "ωB97M-V": 726.4, "Hartree–Fock": 728.9, "MP2": 726.2, "CCSD(T)": 726.7, "ZBL": 690.6, "Kr–C": 761.8, "Molière": 727.6}, {"distance_Å": 0.2, "r²SCAN": 435.5, "LDA": 434.1, "PBE0": 435.8, "ωB97M-V": 436.1, "Hartree–Fock": 438.3, "MP2": 435.9, "CCSD(T)": 436.3, "ZBL": 421.6, "Kr–C": 474.0, "Molière": 453.9}, {"distance_Å": 0.25, "r²SCAN": 274.7, "LDA": 273.4, "PBE0": 274.9, "ωB97M-V": 275.1, "Hartree–Fock": 277.0, "MP2": 274.9, "CCSD(T)": 275.3, "ZBL": 278.3, "Kr–C": 319.7, "Molière": 306.7}, {"distance_Å": 0.3, "r²SCAN": 178.2, "LDA": 177.0, "PBE0": 178.4, "ωB97M-V": 178.4, "Hartree–Fock": 180.2, "MP2": 178.2, "CCSD(T)": 178.6, "ZBL": 193.3, "Kr–C": 227.3, "Molière": 218.9}, {"distance_Å": 0.35, "r²SCAN": 117.8, "LDA": 116.6, "PBE0": 117.9, "ωB97M-V": 117.9, "Hartree–Fock": 119.6, "MP2": 117.7, "CCSD(T)": 118.1, "ZBL": 139.3, "Kr–C": 167.8, "Molière": 162.6}, {"distance_Å": 0.4, "r²SCAN": 78.89, "LDA": 77.64, "PBE0": 78.9, "ωB97M-V": 78.92, "Hartree–Fock": 80.55, "MP2": 78.73, "CCSD(T)": 79.1, "ZBL": 103.2, "Kr–C": 127.3, "Molière": 124.6}, {"distance_Å": 0.45, "r²SCAN": 53.37, "LDA": 52.06, "PBE0": 53.33, "ωB97M-V": 53.36, "Hartree–Fock": 54.97, "MP2": 53.17, "CCSD(T)": 53.53, "ZBL": 78.2, "Kr–C": 98.77, "Molière": 97.94}, {"distance_Å": 0.5, "r²SCAN": 36.42, "LDA": 35.04, "PBE0": 36.33, "ωB97M-V": 36.37, "Hartree–Fock": 38.0, "MP2": 36.2, "CCSD(T)": 36.55, "ZBL": 60.36, "Kr–C": 77.94, "Molière": 78.52}, {"distance_Å": 0.6, "r²SCAN": 17.45, "LDA": 15.96, "PBE0": 17.31, "ωB97M-V": 17.37, "Hartree–Fock": 19.09, "MP2": 17.23, "CCSD(T)": 17.56, "ZBL": 37.61, "Kr–C": 50.51, "Molière": 52.86}, {"distance_Å": 0.7, "r²SCAN": 8.93, "LDA": 7.381, "PBE0": 8.773, "ωB97M-V": 8.827, "Hartree–Fock": 10.67, "MP2": 8.755, "CCSD(T)": 9.043, "ZBL": 24.56, "Kr–C": 34.11, "Molière": 37.23}, {"distance_Å": 0.8, "r²SCAN": 5.159, "LDA": 3.61, "PBE0": 5.014, "ωB97M-V": 5.037, "Hartree–Fock": 7.003, "MP2": 5.065, "CCSD(T)": 5.287, "ZBL": 16.64, "Kr–C": 23.76, "Molière": 27.06}, {"distance_Å": 0.9, "r²SCAN": 3.535, "LDA": 2.034, "PBE0": 3.413, "ωB97M-V": 3.384, "Hartree–Fock": 5.417, "MP2": 3.538, "CCSD(T)": 3.666, "ZBL": 11.6, "Kr–C": 16.98, "Molière": 20.12}, {"distance_Å": 1.0, "r²SCAN": 2.867, "LDA": 1.448, "PBE0": 2.765, "ωB97M-V": 2.674, "Hartree–Fock": 4.688, "MP2": 2.958, "CCSD(T)": 2.975, "ZBL": 8.27, "Kr–C": 12.39, "Molière": 15.21}, {"distance_Å": 1.1, "r²SCAN": 2.626, "LDA": 1.309, "PBE0": 2.535, "ωB97M-V": 2.381, "Hartree–Fock": 4.298, "MP2": 2.771, "CCSD(T)": 2.685, "ZBL": 6.009, "Kr–C": 9.202, "Molière": 11.64}, {"distance_Å": 1.2, "r²SCAN": 2.578, "LDA": 1.373, "PBE0": 2.489, "ωB97M-V": 2.278, "Hartree–Fock": 3.99, "MP2": 2.732, "CCSD(T)": 2.562, "ZBL": 4.435, "Kr–C": 6.939, "Molière": 9.003}, {"distance_Å": 1.3, "r²SCAN": 2.209, "LDA": 1.527, "PBE0": 2.21, "ωB97M-V": 2.262, "Hartree–Fock": 2.772, "MP2": 2.437, "CCSD(T)": 2.419, "ZBL": 3.317, "Kr–C": 5.301, "Molière": 7.016}, {"distance_Å": 1.4, "r²SCAN": 1.504, "LDA": 1.035, "PBE0": 1.499, "ωB97M-V": 1.555, "Hartree–Fock": 1.909, "MP2": 1.667, "CCSD(T)": 1.65, "ZBL": 2.509, "Kr–C": 4.095, "Molière": 5.504}, {"distance_Å": 1.5, "r²SCAN": 1.018, "LDA": 0.632, "PBE0": 1.01, "ωB97M-V": 1.046, "Hartree–Fock": 1.304, "MP2": 1.128, "CCSD(T)": 1.114, "ZBL": 1.917, "Kr–C": 3.194, "Molière": 4.341}, {"distance_Å": 1.6, "r²SCAN": 0.684, "LDA": 0.371, "PBE0": 0.675, "ωB97M-V": 0.697, "Hartree–Fock": 0.884, "MP2": 0.756, "CCSD(T)": 0.746, "ZBL": 1.478, "Kr–C": 2.513, "Molière": 3.44}, {"distance_Å": 1.8, "r²SCAN": 0.302, "LDA": 0.101, "PBE0": 0.293, "ωB97M-V": 0.299, "Hartree–Fock": 0.399, "MP2": 0.329, "CCSD(T)": 0.323, "ZBL": 0.9, "Kr–C": 1.587, "Molière": 2.185}, {"distance_Å": 2.0, "r²SCAN": 0.129, "LDA": 0.002, "PBE0": 0.121, "ωB97M-V": 0.121, "Hartree–Fock": 0.177, "MP2": 0.137, "CCSD(T)": 0.133, "ZBL": 0.564, "Kr–C": 1.025, "Molière": 1.406}, {"distance_Å": 2.2, "r²SCAN": 0.054, "LDA": -0.026, "PBE0": 0.046, "ωB97M-V": 0.046, "Hartree–Fock": 0.077, "MP2": 0.053, "CCSD(T)": 0.051, "ZBL": 0.362, "Kr–C": 0.673, "Molière": 0.914}, {"distance_Å": 2.4, "r²SCAN": 0.022, "LDA": -0.029, "PBE0": 0.014, "ωB97M-V": 0.015, "Hartree–Fock": 0.033, "MP2": 0.019, "CCSD(T)": 0.017, "ZBL": 0.238, "Kr–C": 0.448, "Molière": 0.599}], "closest_approach": {"about": "The turning point of a head-on collision with that energy in the centre-of-mass frame, by interpolating each method's energies.", "values": [{"energy_eV": 1, "distance_Å": {"r²SCAN": 1.504, "LDA": 1.408, "PBE0": 1.502, "ωB97M-V": 1.511, "Hartree–Fock": 1.568, "MP2": 1.53, "CCSD(T)": 1.527, "ZBL": 1.756, "Kr–C": 2.012, "Molière": 2.158}, "formulas'_errors_in_%_of_r²SCAN's_distance": {"ZBL": 16.7, "Kr–C": 33.7, "Molière": 43.4}, "of_the_methods_but_Hartree–Fock": {"spread_in_%_of_r²SCAN's_distance": 8.2, "against_ZBL": "all stop the atoms closer together"}}, {"energy_eV": 3, "distance_Å": {"r²SCAN": 0.971, "LDA": 0.829, "PBE0": 0.952, "ωB97M-V": 0.944, "Hartree–Fock": 1.28, "MP2": 0.987, "CCSD(T)": 0.994, "ZBL": 1.336, "Kr–C": 1.526, "Molière": 1.66}, "formulas'_errors_in_%_of_r²SCAN's_distance": {"ZBL": 37.6, "Kr–C": 57.2, "Molière": 71.0}, "of_the_methods_but_Hartree–Fock": {"spread_in_%_of_r²SCAN's_distance": 17.0, "against_ZBL": "all stop the atoms closer together"}}, {"energy_eV": 10, "distance_Å": {"r²SCAN": 0.682, "LDA": 0.66, "PBE0": 0.679, "ωB97M-V": 0.68, "Hartree–Fock": 0.713, "MP2": 0.679, "CCSD(T)": 0.683, "ZBL": 0.943, "Kr–C": 1.071, "Molière": 1.159}, "formulas'_errors_in_%_of_r²SCAN's_distance": {"ZBL": 38.3, "Kr–C": 57.2, "Molière": 70.0}, "of_the_methods_but_Hartree–Fock": {"spread_in_%_of_r²SCAN's_distance": 3.5, "against_ZBL": "all stop the atoms closer together"}}, {"energy_eV": 30, "distance_Å": {"r²SCAN": 0.526, "LDA": 0.52, "PBE0": 0.525, "ωB97M-V": 0.525, "Hartree–Fock": 0.533, "MP2": 0.525, "CCSD(T)": 0.526, "ZBL": 0.652, "Kr–C": 0.735, "Molière": 0.767}, "formulas'_errors_in_%_of_r²SCAN's_distance": {"ZBL": 24.0, "Kr–C": 39.8, "Molière": 45.9}, "of_the_methods_but_Hartree–Fock": {"spread_in_%_of_r²SCAN's_distance": 1.3, "against_ZBL": "all stop the atoms closer together"}}, {"energy_eV": 100, "distance_Å": {"r²SCAN": 0.3703, "LDA": 0.3687, "PBE0": 0.3703, "ωB97M-V": 0.3703, "Hartree–Fock": 0.3724, "MP2": 0.3701, "CCSD(T)": 0.3706, "ZBL": 0.4055, "Kr–C": 0.4475, "Molière": 0.4455}, "formulas'_errors_in_%_of_r²SCAN's_distance": {"ZBL": 9.5, "Kr–C": 20.9, "Molière": 20.3}, "of_the_methods_but_Hartree–Fock": {"spread_in_%_of_r²SCAN's_distance": 0.5, "against_ZBL": "all stop the atoms closer together"}}, {"energy_eV": 300, "distance_Å": {"r²SCAN": 0.2401, "LDA": 0.2396, "PBE0": 0.2402, "ωB97M-V": 0.2403, "Hartree–Fock": 0.241, "MP2": 0.2402, "CCSD(T)": 0.2404, "ZBL": 0.2404, "Kr–C": 0.2588, "Molière": 0.2531}, "formulas'_errors_in_%_of_r²SCAN's_distance": {"ZBL": 0.1, "Kr–C": 7.8, "Molière": 5.4}, "of_the_methods_but_Hartree–Fock": {"spread_in_%_of_r²SCAN's_distance": 0.3, "against_ZBL": "all stop the atoms closer together"}}, {"energy_eV": 1000, "distance_Å": {"r²SCAN": 0.1225, "LDA": 0.1224, "PBE0": 0.1225, "ωB97M-V": 0.1226, "Hartree–Fock": 0.1228, "MP2": 0.1225, "CCSD(T)": 0.1226, "ZBL": 0.1189, "Kr–C": 0.1259, "Molière": 0.122}, "formulas'_errors_in_%_of_r²SCAN's_distance": {"ZBL": -3.0, "Kr–C": 2.8, "Molière": -0.4}, "of_the_methods_but_Hartree–Fock": {"spread_in_%_of_r²SCAN's_distance": 0.2, "against_ZBL": "all stop the atoms farther apart"}}, {"energy_eV": 3000, "distance_Å": {"r²SCAN": 0.0556, "LDA": 0.0556, "PBE0": 0.0556, "ωB97M-V": 0.0556, "Hartree–Fock": 0.0556, "MP2": 0.0556, "CCSD(T)": 0.0556, "ZBL": 0.0547, "Kr–C": 0.0571, "Molière": 0.0549}, "formulas'_errors_in_%_of_r²SCAN's_distance": {"ZBL": -1.6, "Kr–C": 2.7, "Molière": -1.1}, "of_the_methods_but_Hartree–Fock": {"spread_in_%_of_r²SCAN's_distance": 0.0, "against_ZBL": "all stop the atoms farther apart"}}]}, "momentum_transfer_cross_section": {"about": "The classical scattering integral of 1 − cos θ over the impact area, at that energy in the centre-of-mass frame, by our own quadrature. A calculated curve counts only where it's positive, so the pair's attraction is left out. The nuclear stopping is the energy that the moving atom loses to one at rest, integrated over the impact area, and so is that area times half its loss in a head-on collision. It's for the elements' mean masses, and leaves out electronic stopping.", "values": [{"energy_eV": 100, "area_Å²": {"r²SCAN": 0.545, "LDA": 0.541, "PBE0": 0.545, "ωB97M-V": 0.545, "Hartree–Fock": 0.553, "MP2": 0.544, "CCSD(T)": 0.546, "ZBL": 0.728, "Kr–C": 0.907, "Molière": 0.94}, "formulas'_errors_in_%_of_r²SCAN's_area": {"ZBL": 33.7, "Kr–C": 66.4, "Molière": 72.5}, "nuclear_stopping": {"He on O": {"energy_in_the_laboratory_eV": 125, "eV_Å²": {"r²SCAN": 21.8, "ZBL": 29.2}}, "O on He": {"energy_in_the_laboratory_eV": 500, "eV_Å²": {"r²SCAN": 87.2, "ZBL": 117.0}}}}, {"energy_eV": 300, "area_Å²": {"r²SCAN": 0.257, "LDA": 0.257, "PBE0": 0.258, "ωB97M-V": 0.258, "Hartree–Fock": 0.259, "MP2": 0.257, "CCSD(T)": 0.258, "ZBL": 0.282, "Kr–C": 0.336, "Molière": 0.328}, "formulas'_errors_in_%_of_r²SCAN's_area": {"ZBL": 9.4, "Kr–C": 30.3, "Molière": 27.3}, "nuclear_stopping": {"He on O": {"energy_in_the_laboratory_eV": 375, "eV_Å²": {"r²SCAN": 30.9, "ZBL": 33.8}}, "O on He": {"energy_in_the_laboratory_eV": 1499, "eV_Å²": {"r²SCAN": 124.0, "ZBL": 135.0}}}}, {"energy_eV": 1000, "area_Å²": {"r²SCAN": 0.0831, "LDA": 0.083, "PBE0": 0.0831, "ωB97M-V": 0.0832, "Hartree–Fock": 0.0835, "MP2": 0.0831, "CCSD(T)": 0.0832, "ZBL": 0.0802, "Kr–C": 0.0918, "Molière": 0.0873}, "formulas'_errors_in_%_of_r²SCAN's_area": {"ZBL": -3.4, "Kr–C": 10.5, "Molière": 5.1}, "nuclear_stopping": {"He on O": {"energy_in_the_laboratory_eV": 1250, "eV_Å²": {"r²SCAN": 33.2, "ZBL": 32.1}}, "O on He": {"energy_in_the_laboratory_eV": 4997, "eV_Å²": {"r²SCAN": 133.0, "ZBL": 128.0}}}}, {"energy_eV": 3000, "area_Å²": {"r²SCAN": 0.0214, "LDA": 0.0213, "PBE0": 0.0214, "ωB97M-V": 0.0214, "Hartree–Fock": 0.0214, "MP2": 0.0214, "CCSD(T)": 0.0214, "ZBL": 0.0204, "Kr–C": 0.0228, "Molière": 0.0213}, "formulas'_errors_in_%_of_r²SCAN's_area": {"ZBL": -4.4, "Kr–C": 6.7, "Molière": -0.1}, "nuclear_stopping": {"He on O": {"energy_in_the_laboratory_eV": 3751, "eV_Å²": {"r²SCAN": 25.6, "ZBL": 24.5}}, "O on He": {"energy_in_the_laboratory_eV": 14991, "eV_Å²": {"r²SCAN": 102.0, "ZBL": 97.9}}}}]}, "electronic_states": {"about": "In r²SCAN. The screening is the energy as a share of the bare nuclei's repulsion. The spin is the excess of electrons with one spin over those with the other, or 2S. Where S² is well over S(S + 1), the determinant mixes several spin states, and its spin needn't be the true ground state's. Other methods' spins are given where their lowest configuration's differs. A dipole is positive if the second atom's end is. The next configuration's energy is over the lowest's, and is given only where one that was run lies within 1 eV. It has to differ in its numbers of σ, π, δ or φ electrons, or of doubly filled orbitals.", "values": [{"distance_Å": 0.05, "screening": 0.745, "electrons": "6 σ, 4 π", "spin": 0, "S²": 0.0, "highest_filled_level_eV": -13.89, "dipole_D": -0.1, "starts_tried": 4}, {"distance_Å": 0.07, "screening": 0.673, "electrons": "6 σ, 4 π", "spin": 0, "S²": 0.0, "highest_filled_level_eV": -13.63, "dipole_D": -0.22, "starts_tried": 5}, {"distance_Å": 0.1, "screening": 0.586, "electrons": "6 σ, 4 π", "spin": 0, "S²": 0.0, "highest_filled_level_eV": -13.1, "dipole_D": -0.43, "starts_tried": 5}, {"distance_Å": 0.125, "screening": 0.526, "electrons": "6 σ, 4 π", "spin": 0, "S²": 0.0, "highest_filled_level_eV": -12.67, "dipole_D": -0.62, "starts_tried": 5}, {"distance_Å": 0.15, "screening": 0.472, "electrons": "6 σ, 4 π", "spin": 0, "S²": 0.0, "highest_filled_level_eV": -12.31, "dipole_D": -0.79, "starts_tried": 5}, {"distance_Å": 0.2, "screening": 0.378, "electrons": "6 σ, 4 π", "spin": 0, "S²": 0.0, "highest_filled_level_eV": -11.81, "dipole_D": -1.11, "starts_tried": 5}, {"distance_Å": 0.25, "screening": 0.298, "electrons": "6 σ, 4 π", "spin": 0, "S²": 0.0, "highest_filled_level_eV": -11.47, "dipole_D": -1.36, "starts_tried": 5}, {"distance_Å": 0.3, "screening": 0.232, "electrons": "6 σ, 4 π", "spin": 0, "S²": 0.0, "highest_filled_level_eV": -11.17, "dipole_D": -1.58, "starts_tried": 5}, {"distance_Å": 0.35, "screening": 0.179, "electrons": "6 σ, 4 π", "spin": 0, "S²": 0.0, "highest_filled_level_eV": -10.89, "dipole_D": -1.76, "starts_tried": 5}, {"distance_Å": 0.4, "screening": 0.137, "electrons": "6 σ, 4 π", "spin": 0, "S²": 0.0, "highest_filled_level_eV": -10.61, "dipole_D": -1.91, "starts_tried": 5}, {"distance_Å": 0.45, "screening": 0.104, "electrons": "6 σ, 4 π", "spin": 0, "S²": 0.0, "highest_filled_level_eV": -10.33, "dipole_D": -2.04, "starts_tried": 5}, {"distance_Å": 0.5, "screening": 0.079, "electrons": "6 σ, 4 π", "spin": 0, "S²": 0.0, "highest_filled_level_eV": -10.06, "dipole_D": -2.15, "starts_tried": 5}, {"distance_Å": 0.6, "screening": 0.0455, "electrons": "6 σ, 4 π", "spin": 0, "S²": 0.0, "highest_filled_level_eV": -9.55, "dipole_D": -2.29, "starts_tried": 5}, {"distance_Å": 0.7, "screening": 0.0271, "electrons": "6 σ, 4 π", "spin": 0, "S²": 0.0, "highest_filled_level_eV": -9.1, "dipole_D": -2.32, "starts_tried": 5}, {"distance_Å": 0.8, "screening": 0.0179, "electrons": "6 σ, 4 π", "spin": 0, "S²": 0.0, "highest_filled_level_eV": -8.75, "dipole_D": -2.24, "starts_tried": 5}, {"distance_Å": 0.9, "screening": 0.0138, "electrons": "6 σ, 4 π", "spin": 0, "S²": 0.0, "highest_filled_level_eV": -8.49, "dipole_D": -2.09, "starts_tried": 5}, {"distance_Å": 1.0, "screening": 0.0124, "electrons": "6 σ, 4 π", "spin": 0, "S²": 0.0, "highest_filled_level_eV": -8.34, "dipole_D": -1.89, "starts_tried": 5}, {"distance_Å": 1.1, "screening": 0.0125, "electrons": "6 σ, 4 π", "spin": 0, "S²": 0.0, "highest_filled_level_eV": -8.27, "dipole_D": -1.68, "starts_tried": 6}, {"distance_Å": 1.2, "screening": 0.0134, "electrons": "6 σ, 4 π", "spin": 0, "S²": 0.0, "highest_filled_level_eV": -8.27, "dipole_D": -1.46, "spin_in_other_methods": {"Hartree–Fock": 2}, "next_configuration_eV": 0.65, "starts_tried": 7}, {"distance_Å": 1.3, "screening": 0.0125, "electrons": "7 σ, 3 π", "spin": 2, "S²": 2.01, "highest_filled_level_eV": -7.65, "dipole_D": -0.66, "spin_in_other_methods": {"LDA": 0, "ωB97M-V": 0}, "next_configuration_eV": 0.41, "starts_tried": 8}, {"distance_Å": 1.4, "screening": 0.00914, "electrons": "7 σ, 3 π", "spin": 2, "S²": 2.01, "highest_filled_level_eV": -7.65, "dipole_D": -0.53, "starts_tried": 9}, {"distance_Å": 1.5, "screening": 0.00663, "electrons": "7 σ, 3 π", "spin": 2, "S²": 2.01, "highest_filled_level_eV": -7.68, "dipole_D": -0.42, "starts_tried": 9}, {"distance_Å": 1.6, "screening": 0.00475, "electrons": "7 σ, 3 π", "spin": 2, "S²": 2.01, "highest_filled_level_eV": -7.72, "dipole_D": -0.32, "next_configuration_eV": 0.94, "starts_tried": 9}, {"distance_Å": 1.8, "screening": 0.00236, "electrons": "7 σ, 3 π", "spin": 2, "S²": 2.01, "highest_filled_level_eV": -7.79, "dipole_D": -0.18, "next_configuration_eV": 0.47, "starts_tried": 9}, {"distance_Å": 2.0, "screening": 0.00112, "electrons": "7 σ, 3 π", "spin": 2, "S²": 2.01, "highest_filled_level_eV": -7.84, "dipole_D": -0.1, "next_configuration_eV": 0.24, "starts_tried": 9}, {"distance_Å": 2.2, "screening": 0.000513, "electrons": "7 σ, 3 π", "spin": 2, "S²": 2.01, "highest_filled_level_eV": -7.86, "dipole_D": -0.06, "next_configuration_eV": 0.12, "starts_tried": 10}, {"distance_Å": 2.4, "screening": 0.000226, "electrons": "7 σ, 3 π", "spin": 2, "S²": 2.01, "highest_filled_level_eV": -7.88, "dipole_D": -0.03, "next_configuration_eV": 0.06, "starts_tried": 10}]}, "convergence_with_the_basis": [{"distance_Å": 0.05, "r²SCAN_eV": {"double_zeta": 3432.3, "triple_zeta": 3431.4, "quadruple_zeta": 3431.3}, "triple_over_quadruple_in_%": 0.0}, {"distance_Å": 0.25, "r²SCAN_eV": {"double_zeta": 276.5, "triple_zeta": 274.7, "quadruple_zeta": 274.4}, "triple_over_quadruple_in_%": 0.1}, {"distance_Å": 0.5, "r²SCAN_eV": {"double_zeta": 37.42, "triple_zeta": 36.42, "quadruple_zeta": 36.33}, "triple_over_quadruple_in_%": 0.2}, {"distance_Å": 1.0, "r²SCAN_eV": {"double_zeta": 2.933, "triple_zeta": 2.867, "quadruple_zeta": 2.864}, "triple_over_quadruple_in_%": 0.1}], "against_VASP": {"about": "How close VASP's PAW files can come. These are other runs than those above: r²SCAN without spin and with Fermi smearing of 0.3 eV, for the pair and its atoms, so that both codes treat spin and occupations alike. The values are free energies. VASP had its PBE-made files, a cubic box of 11 Å and the stated cutoff. Its error is against PySCF with all electrons, and includes those of its frozen cores, its overlapping spheres, its cutoff and its box, and that of PySCF's basis. The box's reached 3.5% in tests with Cs, at 3 eV. VASP's error is given as a percentage only where the all-electron repulsion is over 3 eV. A null is a run that didn't converge or finish, as VASP's may not where its spheres overlap far.", "values": [{"distance_Å": 0.3, "all_electrons_eV": 176.5, "VASP_eV": {"He and O at 400 eV": 210.2, "He_GW and O_h_GW at 900 eV": 184.0}, "error_in_%": {"He and O at 400 eV": 19.1, "He_GW and O_h_GW at 900 eV": 4.2}}, {"distance_Å": 0.35, "all_electrons_eV": 116.0, "VASP_eV": {"He and O at 400 eV": 143.0, "He_GW and O_h_GW at 900 eV": 121.1}, "error_in_%": {"He and O at 400 eV": 23.2, "He_GW and O_h_GW at 900 eV": 4.4}}, {"distance_Å": 0.4, "all_electrons_eV": 77.14, "VASP_eV": {"He and O at 400 eV": 97.27, "He_GW and O_h_GW at 900 eV": 80.98}, "error_in_%": {"He and O at 400 eV": 26.1, "He_GW and O_h_GW at 900 eV": 5.0}}, {"distance_Å": 0.45, "all_electrons_eV": 51.62, "VASP_eV": {"He and O at 400 eV": 65.85, "He_GW and O_h_GW at 900 eV": 54.69}, "error_in_%": {"He and O at 400 eV": 27.6, "He_GW and O_h_GW at 900 eV": 5.9}}, {"distance_Å": 0.5, "all_electrons_eV": 34.67, "VASP_eV": {"He and O at 400 eV": 44.25, "He_GW and O_h_GW at 900 eV": 36.89}, "error_in_%": {"He and O at 400 eV": 27.6, "He_GW and O_h_GW at 900 eV": 6.4}}, {"distance_Å": 0.6, "all_electrons_eV": 15.71, "VASP_eV": {"He and O at 400 eV": 19.53, "He_GW and O_h_GW at 900 eV": 16.46}, "error_in_%": {"He and O at 400 eV": 24.3, "He_GW and O_h_GW at 900 eV": 4.8}}, {"distance_Å": 0.7, "all_electrons_eV": 7.184, "VASP_eV": {"He and O at 400 eV": 8.568, "He_GW and O_h_GW at 900 eV": 7.319}, "error_in_%": {"He and O at 400 eV": 19.3, "He_GW and O_h_GW at 900 eV": 1.9}}, {"distance_Å": 0.8, "all_electrons_eV": 3.413, "VASP_eV": {"He and O at 400 eV": 3.951, "He_GW and O_h_GW at 900 eV": 3.439}, "error_in_%": {"He and O at 400 eV": 15.8, "He_GW and O_h_GW at 900 eV": 0.7}}, {"distance_Å": 0.9, "all_electrons_eV": 1.789, "VASP_eV": {"He and O at 400 eV": 2.044, "He_GW and O_h_GW at 900 eV": 1.814}}, {"distance_Å": 1.0, "all_electrons_eV": 1.121, "VASP_eV": {"He and O at 400 eV": 1.246, "He_GW and O_h_GW at 900 eV": 1.144}}, {"distance_Å": 1.1, "all_electrons_eV": 0.878, "VASP_eV": {"He and O at 400 eV": 0.934, "He_GW and O_h_GW at 900 eV": 0.893}}, {"distance_Å": 1.2, "all_electrons_eV": 0.822, "VASP_eV": {"He and O at 400 eV": 0.843, "He_GW and O_h_GW at 900 eV": 0.829}}, {"distance_Å": 1.3, "all_electrons_eV": 0.822, "VASP_eV": {"He and O at 400 eV": 0.831, "He_GW and O_h_GW at 900 eV": 0.825}}, {"distance_Å": 1.4, "all_electrons_eV": 0.799, "VASP_eV": {"He and O at 400 eV": 0.806, "He_GW and O_h_GW at 900 eV": 0.799}}]}, "run_times": ["a free atom's levels in PySCF, in r²SCAN and then Hartree–Fock, to choose its frozen core, 2 runs (1 atoms): 2 s each on 16 vCPUs (AMD EPYC).", "all-electron runs of a free atom in PySCF: a search of its configurations in r²SCAN, and then LDA, PBE0, ωB97M-V, Hartree–Fock, MP2 and CCSD(T), 2 runs (1 atoms): 5 to 6 s each on 16 vCPUs (AMD EPYC).", "all-electron runs of the pair at each distance in PySCF: a search of its configurations in r²SCAN, and then LDA, PBE0, ωB97M-V, Hartree–Fock, MP2 and CCSD(T) (2 atoms): 88 s on 16 vCPUs (AMD EPYC).", "a search of the pair's configurations, in all-electron Hartree–Fock in PySCF (2 atoms): 15 s on 16 vCPUs (Intel Xeon).", "all-electron r²SCAN single points without spin in PySCF, of the pair and its atoms (2 atoms): 8 s on 16 vCPUs (AMD EPYC)."]}